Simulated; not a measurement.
{"series": "The ions of MO(NH2)2, in the gas", "what_changes": "the central atom, M", "about": "These values are gathered from the members' own records, and the series may have further members that aren't given here. A pair of members is compared in the methods that have both. The methods disagree on it if two put it in opposite orders, each by more than any stated margin, and it's otherwise too close to tell if one is within that margin. Signs are counted likewise. A percentage is null where the mean size is within the margin. Agreement between methods doesn't show that they're right.", "quantities": [{"quantity": "the vertical ionisation energy, in eV", "methods_and_checks": ["Single points in PySCF, in a triple-zeta basis with diffuse functions (quadruple zeta for CCSD(T)), on ωB97X-D3(BJ) structures, with a shared spin–orbit shift and, unless the value is vertical, zero-point energy. A member may never have been made. The check that follows covers only the members that are marked as within it. On 24 measured vertical ionisation energies of transition metals' compounds (d⁰ and d¹⁰ halides and oxides, metallocenes and two carbonyls), ωB97M-V is off by a mean of 0.22 eV (2.3%), which passes the limit of 5% that was set beforehand, as do its trends."], "members": [{"member": "VO(NH2)2", "note": "ωB97M-V is 0.45 eV from CCSD(T) for this value, so the main value is unsure. CCSD(T) is unsure, since its triples move it by 0.72 eV for this value.", "ωB97M-V": 8.31, "PBE0-D3(BJ)": 8.2, "r²SCAN-D4": 7.87, "B2GP-PLYP-D3(BJ)": 7.39, "CCSD(T)": 7.86}, {"member": "NbO(NH2)2", "ωB97M-V": 7.32, "PBE0-D3(BJ)": 7.31, "r²SCAN-D4": 7.24, "B2GP-PLYP-D3(BJ)": 7.17, "CCSD(T)": 7.29}, {"member": "TaO(NH2)2", "ωB97M-V": 7.58, "PBE0-D3(BJ)": 7.6, "r²SCAN-D4": 7.62, "B2GP-PLYP-D3(BJ)": 7.48, "CCSD(T)": 7.55}, {"member": "MoO(NH2)2", "note": "The methods disagree on the spin of MoO(NH2)2: the triplet is lower in PBE0-D3(BJ) and r²SCAN-D4, by up to 0.11 eV. The relaxed MoO(NH2)2 is taken as the singlet in every method.", "ωB97M-V": 7.18, "PBE0-D3(BJ)": 6.9, "r²SCAN-D4": 6.71, "B2GP-PLYP-D3(BJ)": 6.9, "CCSD(T)": 7.0}, {"member": "WO(NH2)2", "ωB97M-V": 7.23, "PBE0-D3(BJ)": 7.02, "r²SCAN-D4": 6.88, "B2GP-PLYP-D3(BJ)": 7.05, "CCSD(T)": 7.12}], "agreement": {"margin": 0.05, "all methods": {"on_each_member's_sign": {"agree": 5, "disagree": 0}, "on_each_pair's_order": {"agree": 8, "disagree": 1, "too_close_to_tell": 1}}, "PBE0-D3(BJ) against ωB97M-V": {"on_each_member's_sign": {"agree": 5, "disagree": 0}, "on_each_pair's_order": {"agree": 9, "disagree": 0, "too_close_to_tell": 1}, "mean_difference": -0.118, "mean_absolute_difference_as_percent_of_the_mean_size": 1.7, "mean_absolute_difference_in_changes_between_members_as_percent_of_their_mean_size": 30.7}, "r²SCAN-D4 against ωB97M-V": {"on_each_member's_sign": {"agree": 5, "disagree": 0}, "on_each_pair's_order": {"agree": 9, "disagree": 0, "too_close_to_tell": 1}, "mean_difference": -0.26, "mean_absolute_difference_as_percent_of_the_mean_size": 3.7, "mean_absolute_difference_in_changes_between_members_as_percent_of_their_mean_size": 52.9}, "B2GP-PLYP-D3(BJ) against ωB97M-V": {"on_each_member's_sign": {"agree": 5, "disagree": 0}, "on_each_pair's_order": {"agree": 8, "disagree": 1, "too_close_to_tell": 1}, "mean_difference": -0.326, "mean_absolute_difference_as_percent_of_the_mean_size": 4.3, "mean_absolute_difference_in_changes_between_members_as_percent_of_their_mean_size": 67.8}, "CCSD(T) against ωB97M-V": {"on_each_member's_sign": {"agree": 5, "disagree": 0}, "on_each_pair's_order": {"agree": 9, "disagree": 0, "too_close_to_tell": 1}, "mean_difference": -0.16, "mean_absolute_difference_as_percent_of_the_mean_size": 2.1, "mean_absolute_difference_in_changes_between_members_as_percent_of_their_mean_size": 37.9}}}, {"quantity": "the adiabatic ionisation energy, in eV", "methods_and_checks": ["Single points in PySCF, in a triple-zeta basis with diffuse functions (quadruple zeta for CCSD(T)), on ωB97X-D3(BJ) structures, with a shared spin–orbit shift and, unless the value is vertical, zero-point energy. A member may never have been made. Each ion has the lowest form that any start reached. Other isomers weren't searched for, and may lie lower. The check that follows covers only the members that are marked as within it. On 23 measured adiabatic ionisation energies of transition metals' compounds (small oxides, carbonyls, Cp compounds and three monofluorides), ωB97M-V is off by a mean of 0.22 eV (2.9%), which passes the limit of 5% that was set beforehand, as do its trends."], "members": [{"member": "VO(NH2)2", "note": "ωB97M-V is 0.39 eV from CCSD(T) for this value, so the main value is unsure. CCSD(T) is unsure, since its triples move it by 0.62 eV for this value.", "ωB97M-V": 8.02, "PBE0-D3(BJ)": 7.91, "r²SCAN-D4": 7.63, "B2GP-PLYP-D3(BJ)": 7.27, "CCSD(T)": 7.63}, {"member": "NbO(NH2)2", "ωB97M-V": 7.04, "PBE0-D3(BJ)": 6.99, "r²SCAN-D4": 6.95, "B2GP-PLYP-D3(BJ)": 6.9, "CCSD(T)": 7.01}, {"member": "TaO(NH2)2", "ωB97M-V": 7.13, "PBE0-D3(BJ)": 7.07, "r²SCAN-D4": 7.07, "B2GP-PLYP-D3(BJ)": 7.0, "CCSD(T)": 7.09}, {"member": "MoO(NH2)2", "note": "The methods disagree on the spin of MoO(NH2)2: the triplet is lower in PBE0-D3(BJ) and r²SCAN-D4, by up to 0.11 eV. The relaxed MoO(NH2)2 is taken as the singlet in every method.", "ωB97M-V": 7.13, "PBE0-D3(BJ)": 6.86, "r²SCAN-D4": 6.71, "B2GP-PLYP-D3(BJ)": 6.9, "CCSD(T)": 7.02}, {"member": "WO(NH2)2", "ωB97M-V": 7.17, "PBE0-D3(BJ)": 6.97, "r²SCAN-D4": 6.85, "B2GP-PLYP-D3(BJ)": 7.04, "CCSD(T)": 7.12}], "agreement": {"margin": 0.05, "all methods": {"on_each_member's_sign": {"agree": 5, "disagree": 0}, "on_each_pair's_order": {"agree": 5, "disagree": 2, "too_close_to_tell": 3}}, "PBE0-D3(BJ) against ωB97M-V": {"on_each_member's_sign": {"agree": 5, "disagree": 0}, "on_each_pair's_order": {"agree": 5, "disagree": 1, "too_close_to_tell": 4}, "mean_difference": -0.138, "mean_absolute_difference_as_percent_of_the_mean_size": 1.9, "mean_absolute_difference_in_changes_between_members_as_percent_of_their_mean_size": 29.0}, "r²SCAN-D4 against ωB97M-V": {"on_each_member's_sign": {"agree": 5, "disagree": 0}, "on_each_pair's_order": {"agree": 5, "disagree": 2, "too_close_to_tell": 3}, "mean_difference": -0.256, "mean_absolute_difference_as_percent_of_the_mean_size": 3.5, "mean_absolute_difference_in_changes_between_members_as_percent_of_their_mean_size": 51.0}, "B2GP-PLYP-D3(BJ) against ωB97M-V": {"on_each_member's_sign": {"agree": 5, "disagree": 0}, "on_each_pair's_order": {"agree": 6, "disagree": 0, "too_close_to_tell": 4}, "mean_difference": -0.276, "mean_absolute_difference_as_percent_of_the_mean_size": 3.8, "mean_absolute_difference_in_changes_between_members_as_percent_of_their_mean_size": 67.0}, "CCSD(T) against ωB97M-V": {"on_each_member's_sign": {"agree": 5, "disagree": 0}, "on_each_pair's_order": {"agree": 6, "disagree": 0, "too_close_to_tell": 4}, "mean_difference": -0.124, "mean_absolute_difference_as_percent_of_the_mean_size": 1.7, "mean_absolute_difference_in_changes_between_members_as_percent_of_their_mean_size": 39.5}}}, {"quantity": "the adiabatic electron affinity, in eV", "methods_and_checks": ["Single points in PySCF, in a triple-zeta basis with diffuse functions (quadruple zeta for CCSD(T)), on ωB97X-D3(BJ) structures, with a shared spin–orbit shift and, unless the value is vertical, zero-point energy. A member may never have been made. Each ion has the lowest form that any start reached. Other isomers weren't searched for, and may lie lower. The check that follows covers only the members that are marked as within it. On 36 measured adiabatic electron affinities of transition metals' compounds (mostly oxides and carbonyls, with only two halides), ωB97M-V is off by a mean of 0.20 eV (9.8%), which passes the limit of 12% that was set beforehand, as do its trends."], "members": [{"member": "VO(NH2)2", "ωB97M-V": 0.93, "PBE0-D3(BJ)": 0.83, "r²SCAN-D4": 0.58, "B2GP-PLYP-D3(BJ)": 0.55, "CCSD(T)": 0.71}, {"member": "NbO(NH2)2", "ωB97M-V": 0.63, "PBE0-D3(BJ)": 0.49, "r²SCAN-D4": 0.45, "B2GP-PLYP-D3(BJ)": 0.64, "CCSD(T)": 0.75}, {"member": "TaO(NH2)2", "ωB97M-V": 0.77, "PBE0-D3(BJ)": 0.66, "r²SCAN-D4": 0.59, "B2GP-PLYP-D3(BJ)": 0.82, "CCSD(T)": 0.92}, {"member": "MoO(NH2)2", "note": "The methods disagree on the spin of MoO(NH2)2: the triplet is lower in PBE0-D3(BJ) and r²SCAN-D4, by up to 0.11 eV. The relaxed MoO(NH2)2 is taken as the singlet in every method.", "ωB97M-V": 0.91, "PBE0-D3(BJ)": 0.91, "r²SCAN-D4": 0.87, "B2GP-PLYP-D3(BJ)": 0.87, "CCSD(T)": 0.94}, {"member": "WO(NH2)2", "ωB97M-V": 0.52, "PBE0-D3(BJ)": 0.53, "r²SCAN-D4": 0.48, "B2GP-PLYP-D3(BJ)": 0.5, "CCSD(T)": 0.6}], "agreement": {"margin": 0.05, "all methods": {"on_each_member's_sign": {"agree": 5, "disagree": 0}, "on_each_pair's_order": {"agree": 4, "disagree": 2, "too_close_to_tell": 4}}, "PBE0-D3(BJ) against ωB97M-V": {"on_each_member's_sign": {"agree": 5, "disagree": 0}, "on_each_pair's_order": {"agree": 8, "disagree": 0, "too_close_to_tell": 2}, "mean_difference": -0.068, "mean_absolute_difference_as_percent_of_the_mean_size": 9.6, "mean_absolute_difference_in_changes_between_members_as_percent_of_their_mean_size": 37.3}, "r²SCAN-D4 against ωB97M-V": {"on_each_member's_sign": {"agree": 5, "disagree": 0}, "on_each_pair's_order": {"agree": 7, "disagree": 0, "too_close_to_tell": 3}, "mean_difference": -0.158, "mean_absolute_difference_as_percent_of_the_mean_size": 21.0, "mean_absolute_difference_in_changes_between_members_as_percent_of_their_mean_size": 69.1}, "B2GP-PLYP-D3(BJ) against ωB97M-V": {"on_each_member's_sign": {"agree": 5, "disagree": 0}, "on_each_pair's_order": {"agree": 5, "disagree": 2, "too_close_to_tell": 3}, "mean_difference": -0.076, "mean_absolute_difference_as_percent_of_the_mean_size": 13.3, "mean_absolute_difference_in_changes_between_members_as_percent_of_their_mean_size": 82.7}, "CCSD(T) against ωB97M-V": {"on_each_member's_sign": {"agree": 5, "disagree": 0}, "on_each_pair's_order": {"agree": 6, "disagree": 1, "too_close_to_tell": 3}, "mean_difference": 0.032, "mean_absolute_difference_as_percent_of_the_mean_size": 16.0, "mean_absolute_difference_in_changes_between_members_as_percent_of_their_mean_size": 75.5}}}, {"quantity": "the peak of the total cross section for ionisation by electrons, in Å²", "methods_and_checks": ["The binary-encounter-Bethe (BEB) model, on PySCF's Hartree–Fock orbitals with its threshold moved to DFT's ionisation energy, or on G₀W₀'s levels from ωB97X-D3(BJ). Both have core potentials beyond Ne. On 1 measured peak cross section of a transition metal's compound, BEB on Hartree–Fock's levels is off by 0.30 Å² (2.0%), but that is too few to judge."], "members": [{"member": "VO(NH2)2", "BEB on Hartree–Fock's levels": 9.63, "BEB on G₀W₀'s levels": 11.1}, {"member": "NbO(NH2)2", "BEB on Hartree–Fock's levels": 10.9, "BEB on G₀W₀'s levels": 12.6}, {"member": "TaO(NH2)2", "BEB on Hartree–Fock's levels": 10.9, "BEB on G₀W₀'s levels": 12.6}, {"member": "MoO(NH2)2", "note": "The methods disagree on the spin of MoO(NH2)2: the triplet is lower in PBE0-D3(BJ) and r²SCAN-D4, by up to 0.11 eV. The relaxed MoO(NH2)2 is taken as the singlet in every method.", "BEB on Hartree–Fock's levels": 11.4, "BEB on G₀W₀'s levels": 13.1}, {"member": "WO(NH2)2", "BEB on Hartree–Fock's levels": 11.4, "BEB on G₀W₀'s levels": 13.2}], "agreement": {"BEB on G₀W₀'s levels against BEB on Hartree–Fock's levels": {"on_each_member's_sign": {"agree": 5, "disagree": 0}, "on_each_pair's_order": {"agree": 8, "disagree": 0, "too_close_to_tell": 2}, "mean_difference": 1.67, "mean_absolute_difference_as_percent_of_the_mean_size": 15.4, "mean_absolute_difference_in_changes_between_members_as_percent_of_their_mean_size": 16.3}}}, {"quantity": "the mean static electronic polarisability, in Å³", "methods_and_checks": ["ωB97M-V without its VV10 term, in PySCF, with all electrons in x2c-TZVPPall and diffuse functions. The polarisability is the electronic part alone, from the dipole in small static fields. The check that follows covers only the members that are marked as within it. On 16 measured polarisabilities (of hydrides, halides, three metallocenes and OsO4), ωB97M-V is off by a mean of 0.31 Å³ (3.6%), which passes the limit of 6% that was set beforehand, as do its trends."], "members": [{"member": "VO(NH2)2", "ωB97M-V": 8.56}, {"member": "NbO(NH2)2", "ωB97M-V": 9.93}, {"member": "TaO(NH2)2", "ωB97M-V": 9.83}, {"member": "MoO(NH2)2", "note": "The methods disagree on the spin of MoO(NH2)2: the triplet is lower in PBE0-D3(BJ) and r²SCAN-D4, by up to 0.11 eV. The relaxed MoO(NH2)2 is taken as the singlet in every method.", "ωB97M-V": 9.97}, {"member": "WO(NH2)2", "ωB97M-V": 10.1}]}]}